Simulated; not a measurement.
{"formula": "PbTi3O7", "space_group": "P2_1/m", "property": "lattice thermal conductivity", "of": {"temperature_K": 300}, "method": {"name": "the phonons' Boltzmann equation with three-phonon, four-phonon and isotope scattering, and wave-like tunnelling between branches, on forces from r²SCAN", "program": "The DFT code, phono3py 4.13 and FourPhonon 1.3, with our own scripts for the force constants", "known_error": "In our test of r²SCAN near 300 K on 7 crystals with such strongly damped phonons, it was typically a factor of 1.4 from the measured value, and mostly too low."}, "notes": ["The crystal is taken as perfectly ordered, and any mixing of its elements on one kind of site, as in a solid solution, would usually lower the conductivity, and greatly if their masses differ widely.", "The conductivity is a mean over directions, for the perfect lattice as it is at 0 K, whether or not that survives to this temperature.", "The force constants were fitted to the forces in 70 randomly displaced supercells, with Born charges found by perturbation theory with r²SCAN.", "The strongest bonds set the cubic forces' share, which says little of a loosely held atom.", "The carriers' medians are weighted by the heat that each mode carries, and that of the free path needn't be the product of the other two. These medians follow whichever modes still carry the heat, so more scattering can raise them.", "The carriers' speed along a direction is only its part that way, and the figures that name no direction are of the mean.", "Branches are counted from the lowest at each wavevector.", "The phonons' mesh has 231 wavevectors, and a listed mode's share of the heat is that of all its equivalent wavevectors together. The modes nearest Γ also stand for the longer waves that the mesh misses, so their shares, and those of the lowest frequencies, depend on the mesh.", "Tunnelling between branches is in the conductivity, and is left out of the shares of the heat and of the medians. Tunnelling isn't calculated again for any figure in grains, with one isotope or without four-phonon scattering.", "The grains' walls are taken to scatter every phonon.", "Wavevectors q are in the reciprocal axes of the conventional cell.", "The vibrations are calculated without spin–orbit coupling, which can shift them with such heavy atoms.", "The remaining notes are on the crystal's structure and ground state.", "The gap in r²SCAN is typically 20 to 30% too narrow, by our tests."], "caution": "Some of these results are doubtful; see the notes after them.", "structure": {"cell": {"a": 6.608, "b": 3.805, "c": 10.756, "beta": 98.2}, "sites": [["Pb", "2e", 0.0043, 0.25, 0.1503], ["Ti", "2e", 0.2537, 0.25, 0.6553], ["Ti", "2e", 0.5516, 0.25, 0.8986], ["Ti", "2e", 0.6942, 0.25, 0.5653], ["O", "2e", 0.2505, 0.25, 0.8237], ["O", "2e", 0.3556, 0.25, 0.4788], ["O", "2e", 0.4739, 0.25, 0.0732], ["O", "2e", 0.566, 0.25, 0.7143], ["O", "2e", 0.7444, 0.25, 0.383], ["O", "2e", 0.8324, 0.25, 0.9443], ["O", "2e", 0.9552, 0.25, 0.6291]], "relaxed_in": "r²SCAN", "starting_structure": "a calculated one from the Materials Project"}, "values": {"conductivity_W_per_m_K": 2.8, "conductivity_by_axis_W_per_m_K": {"a": 2.4, "b": 4.1, "c": 1.8}, "isotopically_pure_conductivity_W_per_m_K": 2.8, "conductivity_in_100_nm_grains_W_per_m_K": 2.3, "lattice_thermal_diffusivity_mm2_per_s": 1.1, "isochoric_heat_capacity_MJ_per_m3_K": 2.62, "heat_carriers": {"median_free_path_nm": 5.8, "median_speed_km_per_s": 2.3, "median_lifetime_ps": 3.5, "percent_of_heat_capacity_that_carries_half_the_heat": 1.8}, "heat_carriers_along_the_best_direction": {"median_speed_km_per_s": 2.1, "median_lifetime_ps": 2.2, "percent_of_heat_capacity_that_carries_half_the_heat": 2.2}, "heat_carriers_along_the_worst_direction": {"median_speed_km_per_s": 1.6, "median_lifetime_ps": 11, "percent_of_heat_capacity_that_carries_half_the_heat": 0.25}, "frequency_below_which_heat_is_carried_cm-1": {"50%": 69, "90%": 347}, "percent_of_heat_by_frequency_cm-1": {"0 to 50": 45, "50 to 100": 13, "100 to 150": 11, "150 to 200": 7, "200 to 250": 4, "250 to 300": 5, "300 to 350": 6, "350 to 400": 3, "400 to 450": 1, "over 450": 5}, "percent_of_heat_by_branch": {"1": 18, "2": 24, "3": 6, "4": 1, "5": 2, "6": 2, "7 to 66": 46}, "modes_that_carry_the_most_heat": [{"branch": 1, "at": "q = (0, 1/11, 0)", "equivalent_wavevectors": 2, "frequency_cm-1": 23, "speed_km_per_s": 2.8, "lifetime_ps": 91, "percent_of_heat": 8.1}, {"branch": 2, "at": "q = (1/7, 0, 0)", "equivalent_wavevectors": 2, "frequency_cm-1": 24, "speed_km_per_s": 3.1, "lifetime_ps": 62, "percent_of_heat": 6.0}, {"branch": 2, "at": "q = (0, 1/11, 0)", "equivalent_wavevectors": 2, "frequency_cm-1": 30, "speed_km_per_s": 3.4, "lifetime_ps": 28, "percent_of_heat": 3.8}, {"branch": 2, "at": "q = (0, 0, 1/3)", "equivalent_wavevectors": 2, "frequency_cm-1": 34, "speed_km_per_s": 3.1, "lifetime_ps": 23, "percent_of_heat": 3.6}, {"branch": 3, "at": "q = (1/7, 0, 0)", "equivalent_wavevectors": 2, "frequency_cm-1": 43, "speed_km_per_s": 4.7, "lifetime_ps": 13, "percent_of_heat": 2.8}, {"branch": 1, "at": "q = (1/7, 1/11, 0)", "equivalent_wavevectors": 4, "frequency_cm-1": 34, "speed_km_per_s": 2.6, "lifetime_ps": 18, "percent_of_heat": 2.5}, {"branch": 2, "at": "q = (1/7, 1/11, 0)", "equivalent_wavevectors": 4, "frequency_cm-1": 36, "speed_km_per_s": 2.9, "lifetime_ps": 13, "percent_of_heat": 2.1}, {"branch": 2, "at": "q = (1/7, 0, −1/3)", "equivalent_wavevectors": 2, "frequency_cm-1": 39, "speed_km_per_s": 2.3, "lifetime_ps": 23, "percent_of_heat": 1.7}], "heat_capacity_weighted_anharmonic_linewidth_percent_of_frequency": 4.1, "cubic_forces_at_classical_thermal_displacements_percent_of_harmonic": 14, "four_phonon_percent_of_heat_carrying_phonons_scattering": 11, "tunnelling_percent_of_conductivity": 29}, "ground_state": {"method": "r²SCAN", "program": "dft", "energy_above_hull_meV_per_atom": 0, "magnetic_order": "none"}, "notes_on_the_results": {"notes": ["The conductivity would be 11% higher without four-phonon scattering, and 1% lower in the relaxation-time approximation.", "Our own correction for the longest sound waves, which phono3py's mesh samples poorly, gives 10% of the conductivity.", "At 300 K its phonons are strongly damped. Heat then also shifts their frequencies, which is left out, and can change the value by a third or more.", "A separate calculation of its harmonic spectrum, by frozen waves, found no imaginary mode at its own wavevectors."]}, "run_times": {"this_property": ["Drawing of randomly displaced supercells: 2 s on 4 vCPUs (AMD EPYC).", "r²SCAN single point, 72 runs: from 8 s to 32 s (both of those: 110 atoms, 2 k-points) on 16 vCPUs, summing to 20 min.", "r²SCAN single point, 2 runs (66 atoms, 4 k-points): 19 to 20 s each on 4 vCPUs (AMD EPYC).", "r²SCAN DFPT permittivity and Born charges with their ground state (22 atoms, 60 k-points, further k-points of its own for the field's response): 40 s on 4 vCPUs (AMD EPYC 9R45).", "phono3py and FourPhonon, phonon Boltzmann transport with three-phonon scattering and randomly sampled four-phonon processes, after a fit of force constants to given forces (22 atoms, 231 three-phonon q-points): 5.5 min on 16 vCPUs (AMD EPYC).", "Together these used 6.8 vCPU-hours."]}}